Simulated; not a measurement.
{"material": "Fm-3m SrF₂(111) on I4/mmm WSi₂(110)", "what": "A dielectric film's permittivity, and the inverse capacitance of its ideal interface, calculated in r²SCAN+rVV10", "check_against_measurements": "The interface capacitance from this method failed its check against measurements, so it is only an ideal, abrupt interface's and shouldn't be taken for a real device's. On six measured capacitors it did worse than guessing, being about 60 m²/F too low for two of amorphous Al₂O₃, for which sapphire stood in, and from 7 too low to 9 too high for the others. The permittivities were far better than guessing, but also missed the bars that were set beforehand: the static one through a few crystals with soft modes, and the electronic one narrowly.", "cell": {"method": "Both lattices are from r²SCAN+rVV10 in VASP, and the electrode is strained to fit the film. This is the pair's smallest fit, whose faces needn't be those that would grow. The learned potential PET-MAD, with D3's dispersion, relaxed 32 placings and chose the endings and how the two lie. r²SCAN+rVV10 in our DFT code then relaxed the stack to 0.01 eV/Å, within any symmetry that it nearly had, and with the electrode's last 3 Å held where that potential left it. The DFT runs have no spin. It wasn't searched for unstable modes, and nothing tests whether the two would react.", "film": {"bulk_lattice_lengths_A": [5.774, 5.774, 5.774], "atoms": 84, "thickness_between_outer_atoms_A": 22.1, "plane_at_the_interface_before_relaxing": "4 F"}, "electrode": {"bulk_lattice_lengths_A": [3.204, 3.204, 7.795], "atoms": 45, "thickness_between_outer_atoms_A": 9.0, "plane_at_the_interface_before_relaxing": "3 W and 6 Si", "strain_in_the_plane": "+4.8% and +4.1%"}, "shortest_distance_across": "2.09 Å, from the electrode's W to the film's F"}, "definitions": "The permittivity is along the film's normal. For a film of thickness t, 1/C per area is t/(ε ε₀) plus this one interface's inverse capacitance, and a capacitor's other interface adds its own. t counts from where the film would begin if all its atoms had the density of its middle, and each Å by which that plane is moved into the film adds 11.29/ε m²/F. A negative value only means that the film acts thinner than t. The added oxide thickness is the same quantity in Å of SiO₂. The electrode's imperfect screening is included. A small part of that, the Fermi level's rise within its bands, was worked out from its levels outside the program. Here t counts from 1.69 Å above the electrode's highest atom. Our DFT code's own output counts t from the input's dielectric_boundary, midway between the two sides, and lacks that small part, so it prints another value.", "with_relaxed_ions": {"method": "r²SCAN+rVV10, on 4×4 k-points with 0.15 eV of Gaussian smearing. A charged sheet over the film draws in 3×10¹² electrons per cm², and the values come from a straight line through the potential's change in the film. The ions relax in its field, at 0 K, with the film free along its normal and in shear but clamped in its plane. Constant forces cancel those that the first relaxation left.", "program": "Our DFT code (PAW, 500 eV)", "known_error": "The permittivity was a median of 4% from measurements at room temperature, on 39 crystals, but four of the five measured above 30 came out 18 to 110% too high. The inverse capacitance failed its check, and in trials on about 40 stacks a thicker film, a tighter relaxation or an electrode's finer k-mesh moved it by up to 0.8 m²/F, but for one that then fell into another structure.", "errors_from_the_lines_bend_and_any_leak_alone": {"permittivity": 0.009, "inverse_capacitance_m2_per_F": 0.03}, "static_permittivity": 6.41, "inverse_interface_capacitance_m2_per_F": -1.2, "added_oxide_thickness_A": -0.4}, "with_frozen_ions": {"method": "r²SCAN+rVV10, on 4×4 k-points with 0.15 eV of Gaussian smearing. A charged sheet over the film draws in 3×10¹² electrons per cm², and the values come from a straight line through the potential's change in the film. The ions are frozen.", "program": "Our DFT code (PAW, 500 eV)", "known_error": "The permittivity was 5% too high on average, against 36 measured crystals. This inverse capacitance wasn't compared with measurements. A k-mesh twice as fine moved it by up to 0.3 m²/F on ten electrodes. VASP repeated it within 0.5 on five of the six stacks that had a value in both codes.", "errors_from_the_lines_bend_and_any_leak_alone": {"permittivity": 0.0006, "inverse_capacitance_m2_per_F": 0.02}, "electronic_permittivity": 2.18, "inverse_interface_capacitance_m2_per_F": 1.7, "added_oxide_thickness_A": 0.6}, "bulk_crystal": {"method": "The dielectric response of the film's bulk crystal in r²SCAN+rVV10, along the film's normal, at 0 K and in a fixed cell", "program": "our DFT code", "known_error": "Against measurements, the electronic value was 5% too high on average (41 crystals). The static one was a median of 5% off (43), but up to 60% too high where a mode is soft, and over three times too high in rutile.", "pressure_at_this_lattice_GPa": -0.4, "static_permittivity": 6.49, "electronic_permittivity": 2.18}, "structure": {"about": "As relaxed above. The first 84 atoms are the film's.", "cell_in_the_plane_A": [[8.165, 0.0], [-4.083, 7.072]], "symbols": "F Sr F F Sr F F Sr F F Sr F F Sr F F Sr F F Sr F F Sr F F Sr F F Sr F F Sr F F Sr F F Sr F F Sr F F Sr F F Sr F F Sr F F Sr F F Sr F F Sr F F Sr F F Sr F F Sr F F Sr F F Sr F F Sr F F Sr F F Sr F W Si Si W Si Si W Si Si W Si Si W Si Si W Si Si W Si Si W Si Si W Si Si W Si Si W Si Si W Si Si W Si Si W Si Si W Si Si", "positions_A": "0.06 2.33 39.04; -4.03 7.04 38.24; 2.10 1.15 37.40; 0.06 -0.03 35.77; 2.10 1.15 34.92; 0.06 2.33 34.10; 2.10 1.15 32.43; 0.06 2.33 31.60; 0.06 -0.03 30.77; 0.06 2.33 29.11; 0.06 -0.03 28.28; 2.10 1.15 27.45; 0.06 -0.03 25.78; 2.10 1.15 24.95; 0.06 2.33 24.11; 2.09 1.15 22.46; 0.06 2.33 21.60; 8.20 -0.01 20.75; 0.03 2.48 19.07; -3.95 7.00 18.30; 2.09 1.14 17.84; -1.98 5.87 39.04; -1.98 3.51 38.24; 0.06 4.69 37.40; -1.98 3.51 35.77; 0.06 4.69 34.92; -1.98 5.86 34.10; 0.06 4.69 32.43; -1.98 5.86 31.60; -1.98 3.51 30.77; -1.98 5.86 29.10; -1.98 3.51 28.27; 0.06 4.68 27.45; -1.98 3.50 25.78; 0.07 4.68 24.95; -1.98 5.86 24.15; 0.07 4.68 22.45; -1.97 5.86 21.66; 6.18 3.48 20.81; -1.88 5.81 19.30; 6.15 3.52 18.27; -1.21 5.42 16.95; 4.14 2.33 39.04; 0.06 7.04 38.24; 6.18 1.15 37.40; 4.14 -0.03 35.77; 6.18 1.15 34.92; 4.14 2.33 34.10; 6.18 1.15 32.43; 4.14 2.33 31.60; 4.14 -0.03 30.77; 4.14 2.33 29.10; 4.14 -0.03 28.27; 6.19 1.15 27.45; 4.15 -0.03 25.78; 6.19 1.14 24.95; 4.15 2.32 24.12; 6.21 1.14 22.46; 4.16 2.31 21.64; 4.16 -0.01 20.81; 4.27 2.26 19.13; 4.12 0.00 18.27; 6.39 1.03 17.17; 2.10 5.87 39.04; 2.10 3.51 38.24; 4.14 4.69 37.40; 2.10 3.51 35.77; 4.14 4.69 34.92; 2.10 5.86 34.10; 4.14 4.69 32.43; 2.10 5.86 31.60; 2.10 3.51 30.77; 2.10 5.86 29.11; 2.10 3.51 28.28; 4.14 4.68 27.45; 2.10 3.50 25.78; 4.14 4.68 24.95; 2.10 5.86 24.11; 4.14 4.69 22.46; 2.10 5.86 21.60; 2.14 3.48 20.78; 1.95 5.82 19.07; 2.21 3.44 18.32; 4.15 4.70 17.84; 6.71 0.85 6.13; 1.24 5.53 6.00; -0.08 3.23 6.00; 0.58 4.39 8.27; -0.79 2.01 8.22; 1.95 6.76 8.22; 6.71 0.85 10.48; 1.25 5.56 10.48; -0.10 3.22 10.48; 0.55 4.40 12.70; -0.80 2.01 12.77; 1.95 6.77 12.77; 2.62 3.21 14.77; 1.32 5.45 14.96; 0.02 3.21 14.96; -1.46 5.56 6.13; 5.33 3.18 6.00; 4.00 0.88 6.00; 4.66 2.03 8.27; -0.79 6.72 8.22; -2.13 4.40 8.22; -1.47 5.57 10.47; 5.34 3.20 10.48; 3.99 0.86 10.48; 4.69 2.01 12.68; -0.78 6.73 12.74; -2.13 4.39 12.74; 6.70 0.85 14.93; 5.21 3.19 14.92; 3.93 0.97 14.92; 2.62 3.20 6.13; 1.24 0.82 6.00; 4.00 5.59 6.00; -3.50 6.74 8.27; 3.29 4.37 8.22; 1.95 2.05 8.22; 2.62 3.21 10.48; 1.25 0.84 10.47; 3.99 5.57 10.47; -3.51 6.75 12.69; 3.29 4.38 12.71; 1.94 2.04 12.71; -1.48 5.57 14.88; 1.23 0.79 14.96; 4.02 5.62 14.96"}, "notes_on_the_results": {"warnings": ["At the interface, 1 F of the film's atoms lost at least half of their bonds within it."]}, "run_times": ["structure search with the learned potential PET-MAD and D3 (129 atoms): 139 s on 16 vCPUs (Intel Xeon).", "r²SCAN+rVV10 relaxation of the stack in our DFT code (129 atoms): 372 s on 16 vCPUs (AMD EPYC).", "r²SCAN+rVV10 gating of the stack with frozen ions in our DFT code (129 atoms): 569 s on 16 vCPUs (AMD EPYC).", "r²SCAN+rVV10 gating of the stack with relaxed ions in our DFT code (129 atoms): 1,080 s on 32 vCPUs (AMD EPYC).", "r²SCAN+rVV10 dielectric response of the bulk crystal in our DFT code (3 atoms): 11 s on 16 vCPUs (AMD EPYC)."]}